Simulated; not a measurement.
{"material": "amorphous Ta₆₉La₃₁ oxide", "family": "optical oxide films and glasses", "design": {"base": "Ta", "second": "La", "second_percent": 31, "third": null, "third_percent": 0, "fourth": null, "fourth_percent": 0}, "nominal_atomic_percent": {"La": 9.72, "O": 68.65, "Ta": 21.63}, "method": "One cell of this glass, which learned potentials quenched from the melt and DFT then relaxed. One cell's values scatter about the glass's. Springs kept the hot anions from pairing. So fast a quench leaves more disorder than a real glass has, and the composition may really crystallise or unmix. VASP then calculated the cells in r²SCAN+rVV10 at one k-point, without spin. A cell counts as relaxed if no force is over 0.15 eV/Å. A learned potential proposes how the ions follow a strain or a field, and directions in which it slides are pinned. That can leave one cell's modulus a fifth too high. The moduli are Voigt's averages, an upper bound. Neighbours are counted within 1.32 times the cation's usual distance to its three nearest anions, and their means are over the cations. The mean bond length averages each kind of bond's median. The formation energy is from the elements' crystals and molecules, whose runs had their own cutoff and k-meshes, with no correction. The electrons' responses are plain r²SCAN's. The spectrum is of independent electrons on a finer mesh, with the empty bands raised by HSE06's shift. Tauc's line is fitted where α is 30,000 to 200,000 per cm, and no gap is given where it ends well below the cells' lowest transitions. The index is at 633 nm, from ε∞ in a finite field, with that spectrum's dispersion.", "check_against_measurements": {"summary": "Against measurements on dense films and bulk glasses of oxides and oxynitrides, this method's mean error, and its root-mean-square error in a change, were: density 1% low and 5% (45 cases); Young's modulus 18% low and 21% (29 cases); index 1% high and 3% (34 cases); dielectric constant κ 3% low and 37% (76 cases); Tauc gap 13% low and 23% (31 cases, and 1 with no value). Over amorphous materials of all sorts, they were 1% high and 2% for 50 bond lengths, and 1% high and 13% for 53 coordination numbers. No formation energy or thermal conductivity was compared.", "properties": {"density": {"bar": "met", "least_change_taken_as_resolved": "12%"}, "Young's modulus": {"bar": "missed, with an error in a change of 21% (23% among films), against a bar of 11% and 64% for predicting no change", "least_change_taken_as_resolved": "26%"}, "refractive index": {"bar": "missed, with an error in a change of 4.1% among films, against a bar of 3.5% and 19% for predicting no change", "least_change_taken_as_resolved": "7%"}, "dielectric constant κ": {"bar": "missed, with an error in a change of 37% (45% among films), against a bar of 15% and 90% for predicting no change", "least_change_taken_as_resolved": "57%"}, "Tauc gap": {"bar": "missed, with an error in a change of 23%, against a bar of 9% and 39% for predicting no change", "least_change_taken_as_resolved": "26%"}, "mean bond length": {"bar": "missed, with an error in a change of 2.7% among films, against a bar of 2% and 22% for predicting no change", "least_change_taken_as_resolved": "4%"}, "mean coordination number": {"bar": "missed, with an error in a change of 13% (15% among films), against a bar of 10% and 69% for predicting no change", "least_change_taken_as_resolved": "17%"}}}, "known_limit": "In the comparison with measurements, five of nine films with much La or Zr had a calculated κ of 1.6 to 1.8 times the measured one, though two of LaLuO₃ had a third too little. So a rise in κ that comes from adding either may not be real.", "atoms_in_the_cell": {"La": 10, "O": 70, "Ta": 22}, "density_g_per_cm3": 6.805, "youngs_modulus_gpa": 57.117, "mean_coordination": 6.0, "mean_bond_length_angstrom": 2.156, "formation_energy_ev_per_atom": -3.259, "static_dielectric_constant": 16.235, "refractive_index": 1.982, "tauc_gap_ev": 5.155, "bulk_modulus_gpa": 53.892, "shear_modulus_gpa": 21.58, "electronic_dielectric_constant": 3.794, "hse06_gap_between_levels_at_gamma_ev": 5.135, "failures": [], "structure_from_the_learned_potential": {"cubic_cell_side_angstrom": 11.756, "positions_angstrom": {"La": [[3.513, 6.027, 7.249], [2.689, 1.926, 5.573], [1.653, 0.875, 11.282], [6.76, 3.354, 10.828], [8.847, 5.673, 4.578], [3.634, 11.273, 2.739], [6.779, 2.867, 6.803], [9.353, 9.535, 7.357], [0.129, 6.14, 2.522], [6.475, 7.063, 9.944]], "O": [[2.391, 4.521, 5.474], [1.134, 11.728, 9.203], [1.341, 3.12, 10.625], [5.831, 6.33, 7.582], [8.185, 0.924, 2.552], [7.379, 5.467, 0.055], [8.045, 3.424, 4.192], [8.819, 9.506, 4.534], [10.763, 11.429, 7.41], [11.205, 4.992, 7.711], [7.766, 8.1, 11.648], [7.868, 7.595, 2.641], [5.031, 4.022, 5.536], [2.702, 6.182, 3.042], [1.168, 6.494, 6.635], [3.164, 9.238, 4.564], [2.232, 11.005, 6.627], [2.273, 9.336, 11.148], [10.046, 7.497, 0.628], [3.108, 1.449, 1.307], [7.2, 8.678, 7.859], [5.396, 8.087, 2.993], [10.236, 7.391, 7.355], [4.532, 3.48, 0.167], [4.972, 4.711, 9.636], [11.207, 9.773, 0.206], [5.52, 1.317, 2.344], [10.642, 1.704, 3.925], [4.244, 8.47, 6.986], [0.455, 8.632, 2.785], [2.391, 5.378, 11.031], [5.248, 10.716, 0.79], [11.273, 4.814, 4.645], [10.32, 4.019, 10.03], [9.403, 9.429, 9.741], [10.788, 10.821, 2.971], [6.297, 1.463, 9.045], [3.832, 11.283, 10.18], [1.487, 11.068, 1.552], [7.244, 7.366, 5.213], [3.202, 3.099, 3.437], [11.444, 9.55, 5.674], [4.169, 7.633, 11.13], [1.648, 0.675, 3.811], [0.269, 9.026, 8.35], [9.386, 5.38, 2.253], [0.634, 2.699, 6.344], [4.87, 11.014, 7.634], [4.341, 1.89, 7.271], [1.162, 7.362, 0.56], [2.261, 7.35, 8.915], [6.674, 10.509, 2.919], [8.621, 4.577, 6.656], [0.127, 6.391, 9.919], [7.971, 3.446, 8.836], [2.523, 4.296, 8.441], [3.564, 2.011, 9.898], [4.222, 0.005, 4.96], [5.743, 9.358, 10.08], [0.02, 1.474, 1.204], [8.366, 10.665, 0.567], [8.527, 6.199, 9.19], [6.932, 1.299, 0.044], [8.026, 1.136, 5.688], [10.436, 7.337, 4.032], [5.866, 9.524, 5.32], [11.626, 4.716, 0.75], [3.055, 8.939, 1.892], [4.33, 6.61, 4.935], [5.172, 4.453, 2.705]], "Ta": [[7.026, 8.943, 3.814], [0.541, 4.508, 6.126], [8.747, 1.758, 4.121], [1.044, 9.276, 1.078], [4.648, 0.806, 8.761], [0.176, 4.595, 10.757], [10.701, 9.198, 4.08], [3.617, 7.844, 3.377], [9.34, 9.223, 11.52], [4.052, 4.794, 4.161], [3.328, 3.905, 10.056], [4.384, 9.776, 11.142], [6.098, 7.915, 6.636], [4.372, 2.716, 1.882], [6.99, 0.018, 1.33], [3.997, 10.291, 6.117], [0.661, 10.777, 7.752], [0.069, 0.64, 2.81], [8.462, 6.564, 1.158], [9.275, 4.75, 8.436], [2.358, 7.298, 10.775], [0.137, 7.091, 8.091]]}}, "structure_relaxed_by_dft": {"cubic_cell_side_angstrom": 11.656, "positions_angstrom": {"La": [[3.447, 5.964, 7.126], [2.828, 1.997, 5.543], [1.568, 0.83, 11.139], [6.76, 3.423, 10.643], [8.778, 5.578, 4.505], [3.662, 11.238, 2.743], [6.725, 2.764, 6.672], [9.182, 9.507, 7.273], [0.219, 6.004, 2.595], [6.293, 7.051, 9.87]], "O": [[2.334, 4.532, 5.322], [1.089, 11.619, 9.038], [1.25, 3.07, 10.479], [5.756, 6.196, 7.456], [8.208, 0.919, 2.567], [7.164, 5.495, 0.103], [7.982, 3.276, 4.334], [8.848, 9.45, 4.584], [10.59, 11.375, 7.262], [11.102, 4.898, 7.725], [7.625, 8.107, 11.557], [7.949, 7.667, 2.592], [4.888, 3.908, 5.438], [2.749, 6.155, 2.919], [1.062, 6.437, 6.535], [3.208, 9.22, 4.42], [2.243, 10.902, 6.534], [2.129, 9.253, 11.017], [9.936, 7.412, 0.439], [3.145, 1.395, 1.194], [7.077, 8.545, 7.835], [5.457, 8.069, 2.906], [10.018, 7.283, 7.37], [4.435, 3.477, 0.041], [4.863, 4.663, 9.423], [11.063, 9.721, 0.261], [5.454, 1.314, 2.456], [10.646, 1.638, 4.005], [4.178, 8.35, 6.873], [0.608, 8.524, 2.84], [2.306, 5.3, 10.885], [5.26, 10.694, 0.831], [11.133, 4.663, 4.66], [10.119, 4.032, 10.062], [9.277, 9.442, 9.619], [10.762, 10.696, 2.993], [6.25, 1.33, 9.203], [3.726, 11.176, 10.238], [1.469, 10.982, 1.597], [7.252, 7.307, 5.141], [3.133, 3.169, 3.22], [11.499, 9.464, 5.698], [4.041, 7.522, 11.039], [1.745, 0.747, 3.801], [0.184, 8.972, 8.284], [9.287, 5.331, 2.193], [0.741, 2.603, 6.353], [4.844, 10.837, 7.642], [4.459, 1.818, 7.25], [1.122, 7.275, 0.606], [2.194, 7.291, 8.769], [6.702, 10.51, 2.951], [8.453, 4.638, 6.603], [0.112, 6.384, 9.875], [7.993, 3.229, 8.652], [2.387, 4.245, 8.267], [3.404, 1.946, 9.718], [4.295, 0.049, 4.972], [5.603, 9.3, 10.088], [0.038, 1.521, 1.237], [8.265, 10.705, 0.489], [8.262, 5.984, 9.23], [6.797, 1.569, 0.254], [7.982, 0.947, 5.713], [10.419, 7.242, 4.036], [5.866, 9.449, 5.293], [11.569, 4.628, 0.825], [3.205, 8.943, 1.68], [4.372, 6.589, 4.799], [5.232, 4.406, 2.627]], "Ta": [[7.07, 8.924, 3.799], [0.549, 4.41, 6.131], [8.757, 1.63, 4.187], [1.011, 9.197, 1.072], [4.623, 0.712, 8.788], [0.125, 4.559, 10.708], [10.734, 9.098, 4.106], [3.669, 7.832, 3.238], [9.202, 9.206, 11.391], [4.037, 4.784, 4.013], [3.236, 3.842, 9.893], [4.268, 9.66, 11.215], [6.038, 7.787, 6.539], [4.37, 2.701, 1.767], [6.93, 0.113, 1.361], [3.989, 10.208, 6.071], [0.593, 10.687, 7.574], [0.157, 0.633, 2.81], [8.381, 6.546, 1.103], [9.161, 4.687, 8.357], [2.229, 7.223, 10.642], [0.076, 7.047, 8.026]]}}, "run_times": ["melt and quench on the learned potential PET-MAD-S 1.6 (with VASP's single points, to correct its pressure), 6 runs (102 atoms): 4,970 to 8,666 s each on 4 vCPUs (AMD EPYC, Intel Xeon).", "r²SCAN+rVV10 relaxation in VASP, 6 runs (102 atoms): 868 to 3,652 s each on 16 vCPUs (AMD EPYC, Intel Xeon).", "r²SCAN response to a field in VASP, 4 runs (102 atoms): 2,252 to 4,340 s each on 16 vCPUs (AMD EPYC, Intel Xeon).", "r²SCAN+rVV10 force constants in VASP, 4 runs (102 atoms): 817 to 1,927 s each on 16 vCPUs (AMD EPYC).", "r²SCAN+rVV10 elastic constants in VASP, with no result: 1,666 s on 16 vCPUs (AMD EPYC).", "HSE06 levels in VASP, 4 runs (102 atoms): 387 to 730 s each on 16 vCPUs (AMD EPYC).", "r²SCAN optical spectrum in VASP, 4 runs (102 atoms): 816 to 1,648 s each on 16 vCPUs (AMD EPYC, Intel Xeon).", "r²SCAN+rVV10 elastic constants in VASP, 5 runs (102 atoms): 1,815 to 3,000 s each on 16 vCPUs (AMD EPYC)."]}